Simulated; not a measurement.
{"title": "First ligand exchange, on hydroxylated monoclinic ZrO₂(-111), with 4.5 bridging OH per nm²: ZnEt₂ binds at O–H and loses Et as C₂H₆", "sort": "first ligand exchange", "process": "Steps of this sort occur in a precursor's half-cycle of atomic layer deposition. These molecules and this surface are one of many combinations that were calculated for comparison, and need not be a working process.", "equation": "O–H* + ZnEt₂ → O–ZnEt* + C₂H₆", "notation": "A star marks what is bound to the surface. Et is ethyl.", "surface": "hydroxylated monoclinic ZrO₂(-111), with 4.5 bridging OH per nm²", "molecules": ["ZnEt₂, diethylzinc (DEZ)", "C₂H₆, ethane"], "series": [{"series": "on several surfaces: ZnEt₂ binds at X–H and loses Et as C₂H₆", "what_changes": "the surface", "here": "hydroxylated monoclinic ZrO₂(-111), with 4.5 bridging OH per nm²"}], "method": {"slab": "The slab was cut from the bulk crystal, with 3 trilayers, of which the lowest is held. Water was split on it, at places that were sought with the learned potential PET-MAD and ranked in r²SCAN+rVV10. Its back has the same ending, which is held too. The cell has r²SCAN+rVV10's own lattice constants. Every OH bridges two Zr, whereas half of those on the like face of HfO₂ are terminal, so the two differ in their sites as well as their cation. For this record DFT relaxed all but the 45 held atoms of the slab's 126 (Zr₃₆H₁₂O₇₈), in a periodic cell of 11.97 by 12.18 Å at 114° (1.33 nm²) that is 27.5 Å high. Any DFT that went into making the slab beforehand, as for its lattice constants, was done in our DFT code, another plane-wave PAW code.", "dft": "Plane-wave PAW DFT in VASP 6.6.1, with a cutoff of 500 eV, the Γ point alone, Gaussian smearing of 0.01 eV and a dipole correction. Each gas is one molecule in a box, at the same cutoff. The PAW datasets are VASP's C_GW_new, H_GW, O_GW_new, Zn_GW and Zr_sv_GW, whose projectors are applied in real space on slabs. Structures were converged on r²SCAN+rVV10's own forces, to 0.03 eV/Å unless a doubt says otherwise, by our optimiser, in which a learned potential only chooses the next point. Each energy is then a single point from a fresh start, with its total moment held at a whole number. Where a closed shell on a slab had orbitals that polarise easily, or a narrow gap, a start with opposed moments was tried too, and a triplet if that won, if the gap was narrow or, in r²SCAN+rVV10, if one atom had filled and empty levels close together. A molecule with a small gap was tried at other total moments. Other methods began from r²SCAN+rVV10's moments, and on a slab kept an open shell's total. The lowest state is given, and that search can miss a lower one. The values in HSE06-D3(BJ), rev-vdW-DF2 and RPBE are such single points on r²SCAN+rVV10's structures, and not those methods' own minima or saddles. RPBE has no dispersion term, so can put a state that dispersion binds, as it does a large adsorbed molecule, far too high. Short launches in RPBE start each run, seed its spins, and print the charges of r²SCAN+rVV10's orbitals, which they then hold still. Their energies and forces, of which VASP can warn, aren't used.", "search": "Paths were searched with the potential PET-MAD (PET-MAD-S 1.6, learned from r²SCAN without spin), with D3(BJ) added. From 22 choices of reacting atoms it relaxed 268 poses with the bonds half made, tried to climb from 39 of them to saddles, and drove the bonds from 20 other starts, and found 23 paths, repeats included. The choices were of these sorts: at an OH bonded to two Zr, with that group's own hydrogen; at an O atom bonded to three Zr, with the proton of a neighbour, an OH bonded to two Zr; at an OH bonded to two Zr, with that group's own hydrogen, from a start that also touches an O atom bonded to three Zr. A second learned potential made 190 further searches for saddles and relaxed 200 poses of the adsorbed gas. 8 of the lowest paths were then tried in DFT. The record gives one that runs downhill from the gas if there is one, and otherwise the lowest, preferring those without side reactions. Each saddle has a negative curvature in DFT, and was followed down on both sides. A lower path, or another reaction altogether, may exist. Any barrier between the gas and the path's start wasn't searched for in DFT.", "zero_point_terms": "They are harmonic, from the vibrations of 18 atoms at and around the reacting bonds, with all the others held. Each is for r²SCAN+rVV10's own states, and needn't suit a method whose value is between others. None is given for a value whose free molecule isn't wholly among those atoms. DFT's are from central differences of 0.03 Å, which soften the turning of an X–H, so that a free H₂'s or HF's reads up to about 200i cm⁻¹. "}, "known_errors": ["This sort of step missed our check against measurements. Against 4 measured apparent activation energies, of silanes with silica's OH and of water with Al–CH₃, with zero-point terms added, r²SCAN+rVV10 was off by 0.27 eV on average (31% of their mean size), and too low in 2. On the same structures the error was 0.26 eV (30%) in HSE06-D3(BJ), 0.28 eV (33%) in rev-vdW-DF2, 0.48 eV (56%) in RPBE. Of 5 differences over 0.3 eV between those cases, r²SCAN+rVV10 had the right sign in 3, and was off by 0.45 eV (55%) on average. One reference was measured in supercritical CO₂, and one is our slope through two measured rates. No barrier of a metal precursor, or on a nitride, was checked. As a rough test of energies, one molecule's ligand exchanges in r²SCAN+rVV10 released this share of a whole cycle's measured heat, which includes the film's condensation: 72% for Al₂O₃. These checks, and any counts of repeated searches, are from calculations in our DFT code, another code. On our DFT code's structures for 81 cases, VASP's barriers and energies differed from that code's by a mean 0.016 eV in r²SCAN+rVV10 (1.4% of their mean size), by 0.009 eV or less in HSE06-D3(BJ) and RPBE (under 1%), and by 0.031 eV in rev-vdW-DF2 (3%). In the 38 quickest of 64 cases that were repeated whole, r²SCAN+rVV10's values differed by a median 0.013 eV (1%). But three of those searches ended with another path or site, and had values up to fourfold, or 1.5 eV, apart.", "In 97 random steps of this kind, searched with one potential, a second search with twice the tries found a path more than 0.1 eV lower, or one with no barrier, in 16, where barriers averaged 0.9 eV. Three slower ones hadn't ended, and neither search can find a mechanism that wasn't among its routes.", "In our DFT code, a finer k-mesh moved barriers and reaction energies by under 0.01 eV on average (under 1%), and by 0.17 eV at most.", "Energies are electronic ones, extrapolated to no smearing, with no zero-point, thermal or entropy terms and no spin–orbit coupling. They hold for this slab and coverage, and the slab's size wasn't varied for this case."], "doubts": ["Some of these results are doubtful; see the notes after them."], "reacting_bonds": {"site_and_mechanism": "at an OH bonded to two Zr, with that group's own hydrogen, from a start that also touches an O atom bonded to three Zr (as the search began, since a pair that it drew together doesn't meet on the path)", "bonds_to_form": ["H126–C136", "Zn127–O118"], "bonds_to_break": ["O118–H126", "Zn127–C136"], "pairs_that_the_search_drew_together": ["Zn127–O112"]}, "outcome": "Two saddles were found on the path.", "values": [{"quantity": "barrier", "definition": "The energy of saddle 1 less that of the adsorbed complex. It's the path's largest rise from a minimum to a later saddle. The path itself starts 0.60 eV above the latter, and no barrier between those two was calculated.", "eV": {"r²SCAN+rVV10": 1.06, "HSE06-D3(BJ)": 1.07, "rev-vdW-DF2": 0.97, "RPBE": 0.89}, "agreement": "The slab's 3 methods with dispersion span 0.10 eV, or 9% of r²SCAN+rVV10's value.", "zero_point_term_to_add_eV": {"r²SCAN+rVV10": 0.0}}, {"quantity": "saddle's energy from the gas", "definition": "The energy of saddle 1 less that of the reactants apart. It's negative where the saddle lies below the gas's level.", "eV": {"r²SCAN+rVV10": -0.48, "HSE06-D3(BJ)": -0.63, "rev-vdW-DF2": -0.13, "RPBE": 1.19}, "agreement": "The slab's 3 methods with dispersion agree on the sign, and span 0.50 eV, or 104% of r²SCAN+rVV10's value. RPBE, without dispersion, has the opposite sign to r²SCAN+rVV10."}, {"quantity": "reverse barrier", "definition": "The energy of saddle 1 less that of the path's end. It's the largest such rise on the way back from the path's end.", "eV": {"r²SCAN+rVV10": 1.11, "HSE06-D3(BJ)": 1.02, "rev-vdW-DF2": 1.25, "RPBE": 1.6}, "agreement": "The slab's 3 methods with dispersion span 0.23 eV, or 21% of r²SCAN+rVV10's value.", "zero_point_term_to_add_eV": {"r²SCAN+rVV10": -0.04}}, {"quantity": "largest rise", "definition": "Each method's own largest rise from one state to a later one, between the reactants and the products, among the states that it calculated. In r²SCAN+rVV10 it's from the adsorbed complex to saddle 1.", "eV": {"r²SCAN+rVV10": 1.06, "HSE06-D3(BJ)": 1.07, "rev-vdW-DF2": 0.97, "RPBE": 1.19}, "agreement": "The slab's 3 methods with dispersion span 0.10 eV, or 9% of r²SCAN+rVV10's value.", "zero_point_term_to_add_eV": {"r²SCAN+rVV10": 0.0}}, {"quantity": "adsorption energy", "definition": "The energy of the adsorbed complex less that of the reactants apart. It's negative where the gas binds. The value includes a change of the surface's own, in which Zr105–O118 parted. Only places near the reacting sites were searched.", "eV": {"r²SCAN+rVV10": -1.54, "HSE06-D3(BJ)": -1.7, "rev-vdW-DF2": -1.1, "RPBE": 0.3}, "agreement": "The slab's 3 methods with dispersion agree on the sign, and span 0.60 eV, or 39% of r²SCAN+rVV10's value. RPBE, without dispersion, has the opposite sign to r²SCAN+rVV10."}, {"quantity": "reaction energy", "definition": "The energy of the products apart less that of the reactants apart. It's negative where the step releases energy. The surface after was relaxed from this path's end, and may not be in its lowest form.", "eV": {"r²SCAN+rVV10": -1.32, "HSE06-D3(BJ)": -1.34, "rev-vdW-DF2": -1.17, "RPBE": -0.57}, "agreement": "The slab's 3 methods with dispersion agree on the sign, and span 0.17 eV, or 13% of r²SCAN+rVV10's value. RPBE, without dispersion, has the same sign as r²SCAN+rVV10."}, {"quantity": "reaction energy to the lowest product found", "definition": "The same equation's energy, to the lowest product of a separate search over sites and conformers, which a learned potential proposed and DFT relaxed. No path to that product was calculated. This case's series take this value. Its route or site, before it relaxed: with the Zn set on two O of the face's, in a search over the places beside its anchor. In it O115 is bonded to Zn127, Zr92 and Zr105; Zn127 is bonded to O115, C129, O120 and Zr102.", "eV": {"r²SCAN+rVV10": -1.81, "HSE06-D3(BJ)": -1.82, "rev-vdW-DF2": -1.51, "RPBE": -0.67}, "agreement": "The slab's 3 methods with dispersion agree on the sign, and span 0.31 eV, or 17% of r²SCAN+rVV10's value. RPBE, without dispersion, has the same sign as r²SCAN+rVV10."}, {"quantity": "reaction energy before anything leaves", "definition": "The energy of the path's end less that of the reactants apart.", "eV": {"r²SCAN+rVV10": -1.6, "HSE06-D3(BJ)": -1.64, "rev-vdW-DF2": -1.38, "RPBE": -0.41}, "agreement": "The slab's 3 methods with dispersion agree on the sign, and span 0.26 eV, or 16% of r²SCAN+rVV10's value. RPBE, without dispersion, has the same sign as r²SCAN+rVV10."}, {"quantity": "desorption energy of what leaves", "definition": "The energy of the products apart less that of the path's end. It includes the surface's relaxation afterwards, and no barrier to it was searched for.", "eV": {"r²SCAN+rVV10": 0.28, "HSE06-D3(BJ)": 0.3, "rev-vdW-DF2": 0.21, "RPBE": -0.17}, "agreement": "The slab's 3 methods with dispersion agree on the sign, and span 0.09 eV, or 32% of r²SCAN+rVV10's value. RPBE, without dispersion, has the opposite sign to r²SCAN+rVV10.", "zero_point_term_to_add_eV": {"r²SCAN+rVV10": -0.02}}], "rate_constants": {"about": "log₁₀ of rates in s⁻¹ over one saddle at one site, by harmonic transition-state theory. Each takes its method's energies, and r²SCAN+rVV10's quantum vibrations of the atoms that the zero-point terms cover, with those under 50 cm⁻¹ raised to that. The spread is that of the methods with dispersion. It isn't the whole error, since tunnelling, other paths, anharmonic motion and the other atoms' entropy are left out. None is given where a barrier is too low for the theory, or from a molecule that the method binds by under 3kT. They haven't been checked against measurements, and aren't rates of growth or etching.", "tables": [{"of": "From the adsorbed complex over saddle 1. The molecule can desorb instead, so this doesn't rank gases by how readily they react.", "rates": [{"celsius": 100, "log10_per_second": {"r²SCAN+rVV10": -2.0, "HSE06-D3(BJ)": -2.1, "rev-vdW-DF2": -0.8, "RPBE": null}, "spread_in_decades": 1.3}, {"celsius": 200, "log10_per_second": {"r²SCAN+rVV10": 1.0, "HSE06-D3(BJ)": 0.9, "rev-vdW-DF2": 2.0, "RPBE": null}, "spread_in_decades": 1.1}, {"celsius": 300, "log10_per_second": {"r²SCAN+rVV10": 3.0, "HSE06-D3(BJ)": 2.9, "rev-vdW-DF2": 3.8, "RPBE": null}, "spread_in_decades": 0.9}, {"celsius": 400, "log10_per_second": {"r²SCAN+rVV10": 4.4, "HSE06-D3(BJ)": 4.3, "rev-vdW-DF2": 5.0, "RPBE": null}, "spread_in_decades": 0.7}]}, {"of": "Backwards from the path's end over saddle 1. The molecule can desorb instead, so this doesn't rank gases by how readily they react.", "rates": [{"celsius": 100, "log10_per_second": {"r²SCAN+rVV10": -3.7, "HSE06-D3(BJ)": -2.4, "rev-vdW-DF2": -5.6, "RPBE": null}, "spread_in_decades": 3.2}, {"celsius": 200, "log10_per_second": {"r²SCAN+rVV10": -0.7, "HSE06-D3(BJ)": 0.3, "rev-vdW-DF2": -2.2, "RPBE": null}, "spread_in_decades": 2.5}, {"celsius": 300, "log10_per_second": {"r²SCAN+rVV10": 1.3, "HSE06-D3(BJ)": 2.1, "rev-vdW-DF2": 0.1, "RPBE": null}, "spread_in_decades": 2.0}, {"celsius": 400, "log10_per_second": {"r²SCAN+rVV10": 2.7, "HSE06-D3(BJ)": 3.4, "rev-vdW-DF2": 1.6, "RPBE": null}, "spread_in_decades": 1.8}]}]}, "notes": ["HSE06-D3(BJ)'s exact exchange is on VASP's coarser grid (PRECFOCK = Fast). "], "states": {"about": "All of these are r²SCAN+rVV10's, unless a key names another method. An atom's number is its place in the cell, and a bonded neighbour is any atom within about 1.3 times the sum of the covalent radii, which at a saddle can be a mere contact. Energies count from the surface before the step, with any arriving gas far away. An imaginary wavenumber is from DFT's curvature along a direction that the optimiser's model gave, so its size is roughly a lower limit. Stiff vibrations are the harmonic ones above 1300 cm⁻¹, of the atoms around the reacting bonds alone. A slab's gap and edges are those of the whole thin slab at its k-points, surface states and underside included, so they aren't the material's own. Where a molecule has no bound empty level, its LUMO is a state of its box. The dipole is the whole cell's, and is positive where its positive end is on top. Bader's charges are from VASP's smooth valence density, in basins that critic2 found, and in tests lay up to 0.23 e from those of our DFT code (about 6% of Si's, and 10% of H's). ", "in_order": [{"state": "the surface before the step", "is": "a minimum", "lengths_Å": {"O118–H126": 0.97}, "stiff_vibrations_per_cm": [3745], "bonded_neighbours_Å": {"O112": "Zr101 2.10, Zr91 2.11, Zr105 2.18", "O118": "H126 0.97, Zr98 2.19, Zr105 2.36", "H126": "O118 0.97"}, "bader_charges_e": {"O112": -1.32, "O118": -1.33, "H126": 0.63}, "gap_eV": {"r²SCAN+rVV10": 4.43, "HSE06-D3(BJ)": 5.55}, "band_edges_from_the_vacuum_eV": {"r²SCAN+rVV10": {"highest_filled": -6.53, "lowest_empty": -2.1}, "HSE06-D3(BJ)": {"highest_filled": -7.23, "lowest_empty": -1.69}}, "dipole_e_Å": 0.0}, {"state": "the arriving gas", "is": "a molecule of ZnC₄H₁₀", "lengths_Å": {"Zn127–C136": 1.93}, "bonded_neighbours_Å": {"Zn127": "C129 1.93, C136 1.93", "C136": "H141 1.10, H140 1.10, C135 1.53, Zn127 1.93"}, "bader_charges_e": {"Zn127": 0.74, "C136": -0.28}, "homo_lumo_gap_eV": {"r²SCAN+rVV10": 5.14, "HSE06-D3(BJ)": 5.56}}, {"state": "the adsorbed complex", "is": "a minimum off the path, the lowest that was found with the gas whole, which may lie at another site", "energy_eV": -1.54, "lengths_Å": {"Zn127–C136": 1.99, "Zn127–O108": 2.07, "Zn127–Zr105": 3.03}, "bonded_neighbours_Å": {"Zr105": "O84 2.05, O110 2.14, O112 2.17, O108 2.19, O85 2.21, O115 2.22, H134 2.33, C129 2.71", "O108": "Zn127 2.07, Zr102 2.13, Zr105 2.19, Zr98 2.24", "Zn127": "C136 1.99, C129 2.06, O108 2.07, O118 2.14", "C136": "H140 1.10, H141 1.11, C135 1.53, Zn127 1.99"}, "bader_charges_e": {"Zr105": 2.64, "O108": -1.34, "Zn127": 0.96, "C136": -0.26, "sum over the atoms from the gas": 0.01}, "gap_eV": {"r²SCAN+rVV10": 3.33, "HSE06-D3(BJ)": 4.25}, "dipole_e_Å": -0.09, "other_bonds_since_the_reactants": "Zr105–C129, Zr105–H134 and O108–Zn127 formed, and Zr105–O118 parted"}, {"state": "the path's start", "is": "a minimum", "energy_eV": -0.95, "lengths_Å": {"H126–C136": 2.75, "Zn127–O118": 2.24, "O118–H126": 0.97, "Zn127–C136": 1.98, "Zn127–O112": 3.82}, "other_bonds_since_the_reactants": "Zr105–O118 parted"}, {"state": "saddle 1", "is": "a saddle", "energy_eV": -0.48, "lengths_Å": {"H126–C136": 2.71, "Zn127–O118": 2.0, "O118–H126": 0.97, "Zn127–C136": 2.56, "Zn127–O112": 3.5}, "angles_deg": {"O118–H126–C136": 111, "Zn127–C136–H126": 54, "H126–O118–Zn127": 103, "C136–Zn127–O118": 88}, "bonded_neighbours_Å": {"O112": "Zr91 2.07, Zr101 2.10, Zr105 2.17", "O118": "H126 0.97, Zn127 2.00, Zr98 2.15", "H126": "O118 0.97", "Zn127": "C129 1.95, O118 2.00, O94 2.23", "C136": "H140 1.11, H141 1.12, C135 1.53, Zr105 2.41"}, "bader_charges_e": {"O112": -1.31, "O118": -1.3, "H126": 0.64, "Zn127": 0.99, "C136": -0.45}, "gap_eV": {"r²SCAN+rVV10": 3.2, "HSE06-D3(BJ)": 4.12}, "dipole_e_Å": -0.18, "other_bonds_since_the_reactants": "O94–Zn127, Zr105–C136 and Zr105–H141 formed, and Zr105–O118 parted"}, {"state": "intermediate 1", "is": "a minimum", "energy_eV": -0.83, "lengths_Å": {"H126–C136": 2.15, "Zn127–O118": 1.96, "O118–H126": 0.97, "Zn127–C136": 4.28, "Zn127–O112": 3.8}, "other_bonds_since_the_reactants": "O94–Zn127, Zr105–C136 and O117–Zn127 formed, and Zr105–O118 parted"}, {"state": "saddle 2", "is": "a saddle", "energy_eV": -0.64, "lengths_Å": {"H126–C136": 1.45, "Zn127–O118": 1.89, "O118–H126": 1.16, "Zn127–C136": 3.89, "Zn127–O112": 3.73}, "angles_deg": {"O118–H126–C136": 169, "Zn127–C136–H126": 29, "H126–O118–Zn127": 123, "C136–Zn127–O118": 36}, "imaginary_wavenumber_per_cm": 839, "bonded_neighbours_Å": {"O112": "Zr91 2.09, Zr101 2.11, Zr105 2.17", "O118": "H126 1.16, Zn127 1.89, Zr98 2.08", "H126": "O118 1.16", "Zn127": "O118 1.89, O117 2.25, C129 1.95, Zr100 3.15", "C136": "H140 1.10, H141 1.11, C135 1.53, Zr105 2.50"}, "bader_charges_e": {"O112": -1.31, "O118": -1.27, "H126": 0.49, "Zn127": 0.99, "C136": -0.33}, "gap_eV": {"r²SCAN+rVV10": 3.25, "HSE06-D3(BJ)": 4.17}, "dipole_e_Å": -0.08, "other_bonds_since_the_reactants": "Zr100–Zn127, Zr105–C136 and O117–Zn127 formed, and Zr105–O118 parted"}, {"state": "the path's end", "is": "a minimum", "energy_eV": -1.6, "lengths_Å": {"H126–C136": 1.1, "Zn127–O118": 1.8, "O118–H126": 2.6, "Zn127–C136": 3.79, "Zn127–O112": 3.53}, "bonded_neighbours_Å": {"O112": "Zr101 2.08, Zr91 2.10, Zr105 2.17", "O118": "Zn127 1.80, Zr98 2.08, Zr105 2.51", "H126": "C136 1.10", "Zn127": "O118 1.80, C129 1.92", "C136": "H140 1.09, H126 1.10, H141 1.10, C135 1.52"}, "bader_charges_e": {"O112": -1.31, "O118": -1.28, "H126": 0.02, "Zn127": 0.94, "C136": 0.01}, "gap_eV": {"r²SCAN+rVV10": 4.11, "HSE06-D3(BJ)": 5.18}, "dipole_e_Å": 0.14}, {"state": "the surface after the step", "is": "a minimum", "lengths_Å": {"Zn127–O118": 1.8, "Zn127–O112": 3.46}, "stiff_vibrations_per_cm": [1437, 3017, 3062], "bonded_neighbours_Å": {"O112": "Zr101 2.08, Zr91 2.10, Zr105 2.17", "O118": "Zn127 1.80, Zr98 2.11, Zr105 2.41", "Zn127": "O118 1.80, C129 1.92"}, "bader_charges_e": {"O112": -1.31, "O118": -1.28, "Zn127": 0.94}, "gap_eV": {"r²SCAN+rVV10": 4.09, "HSE06-D3(BJ)": 5.18}, "band_edges_from_the_vacuum_eV": {"r²SCAN+rVV10": {"highest_filled": -6.11, "lowest_empty": -2.01}, "HSE06-D3(BJ)": {"highest_filled": -6.79, "lowest_empty": -1.6}}, "dipole_e_Å": 0.07}, {"state": "the leaving gas", "is": "a molecule of C₂H₆", "lengths_Å": {"H126–C136": 1.09}, "bonded_neighbours_Å": {"H126": "C136 1.09", "C136": "H140 1.09, H126 1.09, H141 1.09, C135 1.52"}, "bader_charges_e": {"H126": 0.01, "C136": 0.03}, "homo_lumo_gap_eV": {"r²SCAN+rVV10": 8.33, "HSE06-D3(BJ)": 8.74}}]}, "structures": {"about": "Positions in Å of the reacting groups and the atoms that hold them, with the vacuum along +z. The slab is periodic in its plane, so two bonded atoms may be printed a cell apart. The minima and saddles are r²SCAN+rVV10's.", "the path's start": "Zr91 1.50 1.76 14.07; O94 0.28 0.14 14.49; Zr98 1.36 -1.70 14.37; Zr100 -1.75 -0.45 14.41; Zr101 4.59 3.25 14.41; Zr105 4.42 -0.15 14.70; O112 3.32 1.70 15.13; O117 0.35 2.61 15.77; O118 1.30 -2.05 16.45; H126 2.21 -2.31 16.65; Zn127 1.52 -0.31 17.84; C128 -1.39 -0.26 17.40; C129 -0.31 0.00 18.45; H130 -1.21 -1.22 16.91; H131 -2.40 -0.29 17.82; H132 -1.37 0.57 16.67; H133 -0.45 -0.68 19.30; H134 -0.42 1.01 18.86; C135 4.13 -1.60 18.37; C136 3.49 -0.26 17.96; H137 4.05 -2.34 17.57; H138 5.20 -1.51 18.60; H139 3.65 -2.01 19.26; H140 3.73 0.50 18.72; H141 4.00 0.15 17.07", "saddle 1": "Zr91 1.49 1.77 14.08; O94 0.35 0.10 14.82; Zr98 1.40 -1.75 14.29; Zr100 -1.75 -0.47 14.41; Zr101 4.59 3.26 14.39; Zr105 4.33 -0.11 14.86; O112 3.29 1.78 15.10; O117 0.37 2.65 15.79; O118 1.26 -2.14 16.40; H126 2.16 -2.35 16.68; Zn127 1.06 -0.22 16.91; C128 -1.54 0.30 17.95; C129 -0.07 0.48 18.34; H130 -1.77 -0.75 17.70; H131 -2.23 0.58 18.77; H132 -1.81 0.93 17.10; H133 0.15 -0.06 19.26; H134 0.14 1.54 18.53; C135 3.86 -1.28 18.09; C136 3.60 -0.10 17.15; H137 4.40 -2.09 17.57; H138 4.45 -1.02 18.97; H139 2.92 -1.71 18.47; H140 2.94 0.63 17.65; H141 4.51 0.54 17.12", "saddle 2": "Zr91 1.56 1.76 14.00; O94 0.20 0.22 14.29; Zr98 1.42 -1.62 14.37; Zr100 -1.78 -0.45 14.36; Zr101 4.60 3.26 14.38; Zr105 4.39 -0.13 14.86; O112 3.33 1.76 15.12; O117 0.42 2.48 15.82; O118 1.71 -0.65 16.19; H126 2.79 -0.44 16.59; Zn127 0.21 0.40 16.66; C128 -2.58 -0.14 17.76; C129 -1.25 0.59 17.94; H130 -2.46 -1.22 17.65; H131 -3.25 0.03 18.61; H132 -3.11 0.23 16.87; H133 -0.81 0.30 18.90; H134 -1.44 1.67 17.99; C135 4.22 -1.38 18.18; C136 4.00 -0.13 17.33; H137 4.83 -2.11 17.64; H138 4.70 -1.18 19.14; H139 3.26 -1.86 18.39; H140 3.40 0.61 17.88; H141 4.95 0.42 17.18", "the path's end": "Zr91 1.56 1.74 14.04; O94 0.21 0.20 14.04; Zr98 1.42 -1.58 14.32; Zr100 -1.74 -0.43 14.36; Zr101 4.62 3.28 14.37; Zr105 4.31 -0.16 14.80; O112 3.38 1.78 15.10; O117 0.41 2.50 15.81; O118 2.06 -0.37 15.89; H126 3.97 -0.44 17.64; Zn127 0.85 0.28 17.06; C128 -1.88 0.26 18.00; C129 -0.44 0.50 18.46; H130 -2.01 -0.75 17.57; H131 -2.59 0.34 18.83; H132 -2.19 0.99 17.24; H133 -0.18 -0.18 19.28; H134 -0.34 1.52 18.86; C135 5.57 -0.06 19.07; C136 4.49 0.41 18.10; H137 6.31 -0.68 18.57; H138 6.09 0.78 19.53; H139 5.14 -0.66 19.88; H140 3.72 1.01 18.61; H141 4.91 1.05 17.32"}, "notes_on_the_results": {"doubts": ["The path's start lies 0.60 eV above the adsorbed complex. No path up to it was converged, so a higher saddle may lie there. Or a much easier way may start from that complex.", "Another proposed path, which might be lower, came to nothing in DFT. A fragment took another site first."]}, "run_times": ["search for the step's paths with the learned potential PET-MAD and D3(BJ) (141 atoms): 11,462 s on 16 vCPUs (AMD EPYC).", "first guesses at the step's saddles with the learned potential PET-MAD and D3(BJ) (141 atoms): 539 s on 16 vCPUs (Intel Xeon).", "searches for saddles and their ends with a learned potential, and not DFT, 3 runs (141 atoms): 45 to 256 s each on one shared H100.", "turning groups about their bonds, with no energies: 4 s on 4 vCPUs (AMD EPYC).", "relaxations with a learned potential, and not DFT, 2 runs (133 to 141 atoms): 39 to 43 s each on one shared H100.", "checks of the proposed structures with the learned potential PET-MAD and D3(BJ), 2 runs (141 atoms): 79 to 690 s each on 8 vCPUs (AMD EPYC).", "r²SCAN+rVV10 relaxation in VASP, with the learned potential PET-MAD choosing the steps, 11 runs (126 to 141 atoms): 662 to 1,994 s each on 32 vCPUs (AMD EPYC, Intel Xeon).", "r²SCAN+rVV10 single point in VASP, after a rough start in RPBE, 16 runs (126 to 141 atoms): 344 to 1,497 s each on 32 vCPUs (AMD EPYC, Intel Xeon).", "r²SCAN+rVV10 relaxation of a molecule in VASP, with the learned potential PET-MAD choosing the steps, 5 runs (8 to 15 atoms): 96 to 7,446 s each on 8 vCPUs (AMD EPYC, Intel Xeon).", "r²SCAN+rVV10 single point of a molecule in VASP, after a rough start in RPBE, 3 runs (8 to 15 atoms): 100 to 295 s each on 8 vCPUs (AMD EPYC, Intel Xeon).", "r²SCAN+rVV10 search for saddles and their ends in VASP, with the learned potential PET-MAD choosing the steps (141 atoms): 46,196 s on 32 vCPUs (AMD EPYC).", "search for the lowest product with the learned potential PET-MAD and D3(BJ) (141 atoms): 767 s on 16 vCPUs (AMD EPYC).", "relaxations with the learned potential PET-MAD and D3(BJ) (133 atoms): 213 s on 16 vCPUs (AMD EPYC).", "rev-vdW-DF2 single point in VASP, after a rough start in RPBE, 7 runs (126 to 141 atoms): 432 to 604 s each on 16 vCPUs (AMD EPYC, Intel Xeon).", "RPBE single point in VASP, after a rough start in RPBE, 7 runs (126 to 141 atoms): 309 to 466 s each on 16 vCPUs (AMD EPYC, Intel Xeon).", "HSE06-D3(BJ) single point in VASP, after a rough start in RPBE, 7 runs (126 to 141 atoms): 1,019 to 1,760 s each on 32 vCPUs (AMD EPYC, Intel Xeon).", "rev-vdW-DF2 single point of a molecule in VASP, after a rough start in RPBE, 2 runs (8 to 15 atoms): 39 to 184 s each on 8 vCPUs (AMD EPYC).", "RPBE single point of a molecule in VASP, after a rough start in RPBE, 2 runs (8 to 15 atoms): 23 to 129 s each on 8 vCPUs (AMD EPYC, Intel Xeon).", "HSE06-D3(BJ) single point of a molecule in VASP, after a rough start in RPBE, 2 runs (8 to 15 atoms): 31 to 168 s each on 8 vCPUs (AMD EPYC).", "r²SCAN+rVV10 force constants by finite differences in VASP, 6 runs (126 to 141 atoms): 5,932 to 21,371 s each on 32 vCPUs (AMD EPYC).", "r²SCAN+rVV10 force constants by finite differences in VASP, 2 runs (8 to 15 atoms): 1,318 to 8,882 s each on 8 vCPUs (AMD EPYC, Intel Xeon)."]}